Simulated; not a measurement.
{"formula": "OsTe2", "space_group": "Pnnm", "property": "spin–orbit splittings at the band edges", "method": {"name": "r²SCAN with spin–orbit coupling", "program": "dft", "known_error": "In our tests on 11 semiconductors with no atom heavier than tellurium, r²SCAN's split-off energies were typically 5% under the measured ones (in Carrier and Wei, arXiv:cond-mat/0403409), while its gaps are usually too narrow, and its spin splittings have had only one test against measurement (Sakano et al., arXiv:1205.3005)."}, "notes": ["The bands, and so the gap, were made self-consistent with spin–orbit coupling, with no atom moved.", "The crystal has an inversion, which with time reversal keeps every level twofold, so no band's spins are split.", "Coordinates of k are in the reciprocal axes of the conventional cell."], "caution": "The crystal's structure or ground state is in some doubt; see the notes after the results.", "structure": {"cell": {"a": 5.32, "b": 6.436, "c": 4.072}, "sites": [["Os", "2a", 0, 0, 0], ["Te", "4g", 0.2224, 0.367, 0]], "relaxed_in": "r²SCAN", "starting_structure": "a calculated one from the Materials Cloud three-dimensional crystals database, as copied in the data set Massive Atomic Diversity"}, "values": {"r²SCAN_gap_without_the_coupling_eV": 0.75, "r²SCAN_gap_with_the_coupling_eV": 0.72, "valence_top_at": "near k = (0.36, 0, 0)", "conduction_bottom_at": "near k = (0, 0.25, 0)", "valence_spin_splitting_meV": 0, "valence_spin_splitting_coefficient_α_eV_Å": 0, "conduction_spin_splitting_meV": 0, "conduction_spin_splitting_coefficient_α_eV_Å": 0}, "ground_state": {"method": "r²SCAN", "program": "dft", "energy_above_hull_meV_per_atom": 0, "magnetic_order": "none"}, "notes_on_the_results": {"notes": ["Without the coupling, neither edge is a threefold level that lies clear of the other bands, so no split-off energy is given.", "The remaining notes are on the crystal's structure and ground state.", "Without spin–orbit coupling, a narrow gap in r²SCAN of a compound of Sb, Te, Hg or Tl can be too wide as well as too narrow."]}, "run_times": {"this_property": ["r²SCAN+SOC single point with band energies (6 atoms, 120 k-points, with a search for the band edges over many further k-points): 8 s on 16 vCPUs (AMD EPYC)."]}}